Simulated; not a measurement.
{"formula": "MgSiN2", "space_group": "Pna2_1", "property": "point defect", "of": {"defect": "P on Si's site"}, "method": {"name": "DD-RSH-CAM supercell at one k-point, with the atoms held where r²SCAN left them after a search in PBEsol, and corrected for its size", "program": "VASP 6.6.1, with our DFT code for the band gap and the permittivities, and pydefect 0.10.1 for the correction", "known_error": "Seventeen donors' levels were 0.19 eV from measured ones on average, but the six deeper than 0.1 eV were 0.4 off and the worst 1.7."}, "notes": ["Charges from +1 to −1 were calculated, in a supercell of 64 atoms whose images lie 9.7 Å apart. There, at one mean-value k-point, away from Γ, VASP relaxed ten defect structures with PBEsol, and then, with r²SCAN, the best at each charge that the defect held. A relaxation stops, often at its first step in the second functional, once it is predicted to gain under 4 meV more in the first or 8 meV in the second, and that gain is counted. One that runs out of steps may have up to 50 meV left. The size correction (after Kumagai and Oba) uses a static permittivity of 7.5 to 9.3 by axis.", "VASP then ran DD-RSH-CAM on four of the defect's structures and on the perfect cell, with the atoms held. Those are the states that were stable in r²SCAN or might become so, and the hybrid hasn't tested any other charge. The valence-band top is the perfect cell's highest level, moved by r²SCAN's step from its k-point to the true top, and the gap of 6.4 eV is DD-RSH-CAM's by our DFT code. DD-RSH-CAM's share of exact exchange falls from 100% at short range to 24% at long range, which is the inverse of the crystal's electronic permittivity, and is half way between at 0.3 Å.", "Only the nearest neighbours are listed, so longer bonds may be left out.", "The remaining notes are on the crystal's structure and ground state.", "The gap in r²SCAN is typically 20 to 30% too narrow, by our tests."], "caution": "Some of these results are doubtful; see the notes after them.", "structure": {"cell": {"a": 5.271, "b": 6.454, "c": 4.985}, "sites": [["Mg", "4a", 0.0846, 0.1228, 0], ["Si", "4a", 0.0701, 0.6255, 0.0124], ["N", "4a", 0.0484, 0.5953, 0.3594], ["N", "4a", 0.1094, 0.1557, 0.423]], "relaxed_in": "r²SCAN", "starting_structure": "a calculated one from the Materials Project"}, "values": {"host_band_gap_eV": 6.45, "stable_charges": [1, -1], "transition_levels": [{"charges": "+1/-1", "above_valence_band_eV": 5.71, "below_conduction_band_eV": 0.74}]}, "ground_state": {"method": "r²SCAN", "program": "our DFT code", "energy_above_hull_meV_per_atom": 0, "magnetic_order": "none"}, "notes_on_the_results": {"notes": ["As the Fermi level rises through the gap, the defect's charge goes from +1 to −1. (+1/−1) lies 5.71 eV above the valence-band top and 0.74 eV below the conduction-band bottom. It takes more than one electron at once (negative U), and there the charge 0 lies 0.58 eV higher.", "Counting from the valence-band top, the study from r²SCAN's energies, in HSE06's gap of 5.5 eV, has (+1/0) at 4.89 eV; (0/−1) unsettled at 5.07 eV. That puts (+1/0) 0.64 eV below HSE06's conduction-band bottom. That study's energy at a charge of 0 isn't plain r²SCAN's, whose self-interaction tends to spread a carrier. The trapped electron's energy is taken from its orbital, as calculated in the same structure without that carrier. Not all of that study's levels are settled.", "At a charge of +1, it has 4 N at 1.67 Å, where Si had 4 N at 1.73 to 1.76 Å. At a charge of −1, it has 3 N at 1.69 Å, where Si had 4 N at 1.73 to 1.76 Å, and lies 0.9 Å off the site.", "With self-interaction taken out, the study in r²SCAN traps an electron 0.64 eV from the conduction-band bottom, at a charge of 0. Methods can differ by half an eV or more on such a carrier, even on one structure.", "The remaining notes are on the crystal's structure and ground state.", "Learned potentials relaxed some other structures of this formula and put them higher, and DFT didn't calculate them, so one may still be lower."]}, "run_times": {"this_property": ["Our DFT code, r²SCAN DFPT permittivity and Born charges with their ground state (16 atoms, 72 k-points, 288-point k-mesh for the field's response in a reduced basis): 45 s on 16 vCPUs (AMD EPYC).", "Our DFT code, RPA@r²SCAN dielectric matrix at one q-point with its ground state (16 atoms, 4 k-points, 707 empty bands, 150 eV screening cutoff): 16 s on 16 vCPUs (AMD EPYC).", "Our DFT code, DD-RSH-CAM single point (16 atoms, 36 k-points): 29 s on 16 vCPUs (Intel Xeon).", "Our DFT code, DD-RSH-CAM's screened stand-in single point with band energies (16 atoms, 36 k-points, bands at 1 k-point): 26 s on 16 vCPUs (Intel Xeon).", "Our DFT code, r²SCAN single point (16 atoms, 72 k-points): 8 s on 4 vCPUs (Intel Xeon).", "Our DFT code, HSE06 single point with band energies (16 atoms, 36 k-points, bands at 1 k-point): 19 s on 16 vCPUs (AMD EPYC).", "Our DFT code, r²SCAN single point with band energies (16 atoms, 108 k-points, bands at 4 k-points): 9 s on 4 vCPUs (AMD EPYC).", "Our DFT code, r²SCAN DFPT Γ-point phonons, permittivity and Born charges with their ground state (16 atoms, 72 k-points, 288-point k-mesh for the field's response in a reduced basis): 4.5 min on 16 vCPUs (AMD EPYC).", "pydefect, finite-size charge corrections, 16 runs: 1 to 3 s each on 4 vCPUs, summing to 33 s.", "Its runs, timed or not, include those on the perfect crystal, and the semilocal search for the defect's structures."]}}